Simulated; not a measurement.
{"material": "amorphous SiO₂/largely crystalline HfO₂ with an oxide layer of 75% Sr and 25% Lu", "family": "dipole layers between amorphous silica and largely crystalline hafnia", "design": {"dopant": "Sr", "codopant": "Lu", "share": 25}, "added_cations_1e14_per_cm2": {"Lu": 1.81, "Sr": 5.44}, "method": "Learned potentials made this structure. NEP89 quenched the two films, and PET-MAD relaxed them, and then, with every mass set to 25 u, melted the middle of the stack at 5000 K, held it at 3200 K for 4.5 ps, cooled it to 1400 K in 9 ps and then to 100 K, and relaxed it. r²SCAN at 500 eV (PAW, Γ point, dipole correction) then relaxed it for up to 12 steps, towards 0.12 eV/Å. Atoms tagged 0 stayed where the potentials put them, and those tagged 2 moved as one body. The undoped stacks' and crystalline oxides' values were calculated beforehand in the DFT code, with the same PAW files. A threshold shift is the vacuum step of a blank, which is the same stack with a layer of HfO₂, less this stack's.", "check_against_measurements": "This method missed its check: for six elements, differences between mean shifts were 0.32 V off, where 0.25 was allowed and predicting no change gives 0.44. That supports a large change's direction, and not its size. The other quantities are unchecked. No measured shift was compared for Lu. Measured with Sr alone, in other stacks: the most negative of five caps of unknown dose (Kirsch et al., Applied Physics Letters, 2008), whose shifts were 0.25 to 0.6 V in size (Sivasubramani et al., VLSI Symposium 2007).", "limits": "There is no silicon channel, gate metal or fixed charge, and the layer was put at the interface by hand. The potentials have no explicit long-range electrostatics. PET-MAD's energies favour large dipoles more than r²SCAN's do, so it probably exaggerates differences between layers. The slab's free faces can set its gap. The melt's height is fixed by an assumed volume for each oxide, which the added thickness mostly repeats.", "note": "This is one small glass. Its step scatters from glass to glass by 0.6 to 1.2 V, depending on the layer, so only the mean of many is a prediction. A state's shares are as the DFT code divides it among the atoms, and another division would give other shares.", "zero_of_the_shifts": "The blank only adds HfO₂ to HfO₂, which should shift nothing, yet its vacuum step lies 0.26 ± 0.05 V from that of the stack with no layer, for an unknown cause. So the zero of these shifts is unsure by about that much, and those from the blank were mostly more negative than the measured ones.", "threshold_shift_of_all_cells_V": {"mean": -1.041, "standard_error": 0.085, "cells": 128, "mean_from_the_stack_with_no_layer": -0.776}, "r2SCAN": {"vacuum_step_hafnia_less_silica_eV": -1.49, "slab_gap_eV": 4.011, "highest_filled_state_shares": {"Si": 0.01, "O": 0.93, "Hf": 0.04, "Sr": 0.02, "Lu": 0.0}, "lowest_empty_state_shares": {"Si": 0.0, "O": 0.4, "Hf": 0.6, "Sr": 0.0, "Lu": 0.0}, "threshold_shift_V": -0.423, "largest_force_left_eV_per_angstrom": 0.269, "dopants": {"Lu": {"effective_coordination_number": 5.04, "oxygen_bond_angstrom": 2.185, "share_of_its_oxygens_on_Si": 0.56, "share_of_its_oxygens_on_Hf": 0.33}, "Sr": {"effective_coordination_number": 5.51, "oxygen_bond_angstrom": 2.594, "share_of_its_oxygens_on_Si": 0.62, "share_of_its_oxygens_on_Hf": 0.45}}, "Si_O_Si_bridges": 42, "oxygens_on_one_Si": 13, "O_O_bonds": 0}, "structure_from_the_learned_potentials": {"cell_angstrom": [10.5, 10.5, 29.0], "elements": "Si Si O O O O Si Si O Si Si Si O O Si O O O O O Si Si Si O Si Si O O Si Si O Si O O O O O Si Si O O O O O O O O O O O Si O Si O O O Si O O O Si O O O O O O O O Si Si O O O O O O O O Hf Hf O Hf Hf O O Hf O O Hf Hf O O O Hf O O O O O O O Hf O O Hf Hf Hf Hf O O Hf Hf O O O Hf Hf O O O O O O Hf O O Hf Hf O O O O Hf O O Hf O O O Hf O Hf O Sr Sr Sr Lu O O O Sr O O O Sr Sr Lu O O O", "tags": "01010001011101111101010101100000111011110001101110110101101000011001101012222211222222211221121212121111111222211221222111212212121221111122111111111111111111111", "positions_angstrom": [[0.085, 1.847, 6.26], [1.023, 8.111, 9.25], [5.733, 1.923, 8.923], [0.634, 2.31, 11.889], [9.48, 2.924, 5.629], [9.494, 8.159, 6.2], [8.336, 3.964, 6.256], [2.003, 8.704, 12.008], [6.788, 7.422, 5.971], [3.555, 4.495, 11.055], [6.785, 1.884, 10.149], [7.171, 3.589, 12.328], [6.843, 3.628, 5.682], [3.509, 8.061, 11.946], [6.041, 0.976, 13.053], [3.739, 3.546, 12.326], [4.606, 5.735, 10.943], [1.825, 10.08, 12.792], [8.656, 5.58, 6.152], [6.658, 6.076, 15.618], [0.212, 9.227, 6.552], [10.129, 3.522, 11.56], [4.4, 2.756, 8.528], [8.702, 3.025, 12.222], [8.275, 7.118, 6.632], [8.785, 7.531, 9.746], [1.409, 9.046, 10.52], [4.267, 8.167, 5.189], [3.259, 9.254, 5.939], [3.869, 7.798, 8.308], [1.657, 8.867, 5.828], [5.261, 3.991, 5.943], [9.859, 1.915, 16.191], [6.076, 7.562, 12.073], [10.362, 7.04, 9.552], [4.216, 2.88, 5.318], [7.017, 0.199, 14.048], [7.38, 6.58, 12.311], [4.737, 7.343, 11.149], [3.609, 3.482, 9.75], [1.594, 2.156, 5.711], [10.28, 0.24, 6.064], [2.362, 7.375, 8.736], [4.779, 7.989, 9.65], [6.356, 2.622, 13.362], [8.092, 7.309, 8.253], [8.32, 1.643, 9.547], [4.466, 0.785, 13.391], [9.496, 9.728, 16.41], [3.715, 9.208, 7.51], [0.078, 0.45, 16.414], [8.173, 6.511, 10.899], [5.203, 6.975, 5.868], [2.149, 5.32, 11.248], [8.313, 3.641, 7.837], [8.22, 6.858, 13.695], [8.124, 5.748, 15.062], [0.012, 2.103, 7.862], [8.72, 9.011, 10.287], [4.516, 6.73, 7.308], [3.172, 1.799, 5.988], [5.078, 5.465, 5.243], [3.427, 1.845, 7.599], [1.868, 5.539, 14.025], [9.945, 3.632, 9.94], [3.462, 0.288, 5.432], [4.916, 3.97, 7.555], [6.635, 3.354, 10.805], [6.514, 0.849, 11.414], [9.313, 2.744, 8.73], [1.294, 5.822, 12.554], [0.502, 9.185, 8.17], [0.431, 2.469, 19.846], [4.324, 4.264, 21.998], [1.848, 2.509, 23.756], [4.657, 6.014, 23.81], [9.906, 2.507, 23.81], [1.848, 6.011, 23.756], [5.701, 9.726, 19.478], [9.381, 5.96, 18.243], [3.214, 9.511, 22.283], [7.096, 9.512, 23.754], [5.802, 7.76, 23.384], [0.55, 4.256, 23.385], [4.324, 0.762, 21.999], [1.796, 7.762, 21.797], [0.549, 7.758, 23.384], [5.323, 7.672, 18.094], [8.114, 0.853, 18.14], [0.552, 0.757, 23.386], [8.465, 9.51, 22.283], [8.423, 4.199, 14.718], [5.34, 4.401, 18.108], [9.576, 0.758, 21.998], [4.16, 2.698, 18.289], [7.047, 7.757, 21.797], [3.135, 0.796, 18.114], [1.848, 9.509, 23.756], [4.576, 9.666, 16.369], [7.098, 6.013, 23.757], [0.109, 4.23, 17.966], [2.953, 9.55, 20.14], [6.746, 4.328, 19.629], [3.463, 6.111, 16.366], [5.717, 2.368, 19.566], [1.451, 7.71, 19.706], [1.5, 4.259, 19.661], [3.213, 6.013, 22.283], [5.799, 0.76, 23.385], [4.656, 9.51, 23.81], [7.094, 2.509, 23.755], [4.101, 9.36, 18.263], [9.412, 9.372, 18.463], [9.907, 6.008, 23.808], [1.796, 4.26, 21.8], [8.031, 7.822, 18.114], [8.463, 2.507, 22.284], [8.464, 6.008, 22.282], [4.654, 2.514, 23.811], [8.174, 9.504, 20.151], [2.951, 2.48, 20.139], [0.408, 9.491, 19.899], [9.574, 4.256, 21.999], [8.24, 2.526, 20.162], [3.214, 2.512, 22.283], [7.046, 0.76, 21.798], [2.783, 4.154, 18.129], [5.799, 4.262, 23.386], [9.476, 2.524, 18.451], [7.044, 4.262, 21.8], [8.164, 5.998, 19.996], [1.797, 0.762, 21.798], [9.575, 7.759, 21.996], [6.706, 7.711, 19.65], [8.11, 4.118, 18.102], [2.871, 6.015, 20.034], [6.95, 0.783, 19.758], [2.696, 7.903, 18.131], [4.325, 7.762, 21.996], [9.906, 9.508, 23.81], [1.702, 0.727, 19.691], [0.327, 5.953, 19.808], [4.068, 6.015, 18.206], [5.65, 6.022, 19.971], [1.538, 7.586, 15.857], [0.376, 3.941, 15.259], [9.556, 0.146, 11.588], [2.554, 1.764, 12.73], [1.466, 10.446, 15.806], [2.378, 2.462, 14.631], [0.277, 0.664, 18.088], [4.167, 4.517, 14.736], [10.425, 4.924, 12.342], [4.779, 2.293, 16.415], [0.087, 7.704, 18.074], [6.684, 8.478, 15.812], [7.339, 2.242, 15.712], [3.476, 0.819, 15.559], [1.049, 7.46, 12.543], [9.378, 6.154, 16.106], [6.774, 5.099, 12.641]]}, "structure_after_r2SCAN": {"cell_angstrom": [10.5, 10.5, 29.0], "elements": "Si Si O O O O Si Si O Si Si Si O O Si O O O O O Si Si Si O Si Si O O Si Si O Si O O O O O Si Si O O O O O O O O O O O Si O Si O O O Si O O O Si O O O O O O O O Si Si O O O O O O O O Hf Hf O Hf Hf O O Hf O O Hf Hf O O O Hf O O O O O O O Hf O O Hf Hf Hf Hf O O Hf Hf O O O Hf Hf O O O O O O Hf O O Hf Hf O O O O Hf O O Hf O O O Hf O Hf O Sr Sr Sr Lu O O O Sr O O O Sr Sr Lu O O O", "tags": "01010001011101111101010101100000111011110001101110110101101000011001101012222211222222211221121212121111111222211221222111212212121221111122111111111111111111111", "positions_angstrom": [[0.085, 1.847, 6.26], [1.01, 8.09, 9.238], [5.733, 1.923, 8.923], [0.754, 2.186, 11.734], [9.48, 2.924, 5.629], [9.494, 8.159, 6.2], [8.336, 3.964, 6.256], [2.045, 8.566, 11.999], [6.788, 7.422, 5.971], [3.571, 4.443, 10.98], [6.843, 1.878, 10.103], [7.364, 3.471, 12.521], [6.843, 3.628, 5.682], [3.528, 7.878, 11.924], [6.115, 0.768, 12.835], [3.799, 3.456, 12.21], [4.615, 5.668, 10.778], [2.051, 9.932, 12.812], [8.656, 5.58, 6.152], [6.701, 5.763, 15.418], [0.212, 9.227, 6.552], [10.19, 3.354, 11.48], [4.4, 2.756, 8.528], [8.832, 2.712, 12.136], [8.275, 7.118, 6.632], [8.794, 7.427, 9.733], [1.401, 8.951, 10.557], [4.267, 8.167, 5.189], [3.259, 9.254, 5.939], [3.869, 7.798, 8.308], [1.657, 8.867, 5.828], [5.261, 3.991, 5.943], [9.897, 1.512, 15.743], [6.096, 7.459, 11.987], [10.375, 6.982, 9.509], [4.216, 2.88, 5.318], [7.149, -0.061, 13.743], [7.334, 6.388, 12.143], [4.755, 7.257, 11.07], [3.539, 3.421, 9.706], [1.594, 2.156, 5.711], [10.28, 0.24, 6.064], [2.362, 7.375, 8.736], [4.792, 8.004, 9.631], [6.376, 2.367, 13.288], [8.092, 7.309, 8.253], [8.347, 1.6, 9.461], [4.554, 0.51, 13.1], [9.463, 9.332, 15.977], [3.715, 9.208, 7.51], [0.065, 0.034, 15.994], [8.153, 6.304, 10.761], [5.203, 6.975, 5.868], [2.154, 5.241, 11.156], [8.313, 3.641, 7.837], [8.23, 6.654, 13.507], [8.091, 5.447, 14.731], [0.012, 2.103, 7.862], [8.713, 8.849, 10.399], [4.516, 6.73, 7.308], [3.172, 1.799, 5.988], [5.078, 5.465, 5.243], [3.427, 1.845, 7.599], [1.941, 5.273, 13.896], [9.967, 3.64, 9.905], [3.462, 0.288, 5.432], [4.916, 3.97, 7.555], [6.799, 3.247, 10.913], [6.596, 0.692, 11.234], [9.313, 2.744, 8.73], [1.318, 5.665, 12.482], [0.502, 9.185, 8.17], [0.523, 2.017, 19.423], [4.409, 3.817, 21.543], [1.932, 2.061, 23.3], [4.741, 5.566, 23.354], [9.991, 2.059, 23.355], [1.932, 5.564, 23.301], [5.782, 9.317, 19.024], [9.47, 5.504, 17.813], [3.298, 9.063, 21.828], [7.181, 9.065, 23.299], [5.886, 7.312, 22.929], [0.634, 3.809, 22.93], [4.408, 0.314, 21.544], [1.881, 7.314, 21.342], [0.634, 7.31, 22.929], [5.409, 7.273, 17.705], [8.123, 0.475, 17.663], [0.637, 0.31, 22.93], [8.549, 9.062, 21.827], [8.177, 3.917, 14.124], [5.43, 3.924, 17.652], [9.661, 0.311, 21.542], [4.223, 2.241, 17.872], [7.131, 7.31, 21.342], [3.163, 0.345, 17.688], [1.932, 9.062, 23.3], [4.482, 9.134, 15.901], [7.183, 5.565, 23.302], [0.195, 3.769, 17.548], [3.034, 9.108, 19.702], [6.834, 3.864, 19.17], [3.69, 5.764, 15.98], [5.794, 1.924, 19.135], [1.534, 7.251, 19.266], [1.599, 3.809, 19.209], [3.297, 5.566, 21.828], [5.884, 0.312, 22.93], [4.74, 9.063, 23.354], [7.179, 2.062, 23.299], [4.162, 8.922, 17.846], [9.497, 8.885, 18.003], [9.992, 5.56, 23.352], [1.881, 3.813, 21.344], [8.128, 7.355, 17.673], [8.548, 2.06, 21.828], [8.548, 5.561, 21.827], [4.738, 2.066, 23.356], [8.266, 9.068, 19.684], [3.031, 2.044, 19.69], [0.495, 9.035, 19.433], [9.659, 3.808, 21.544], [8.33, 2.087, 19.719], [3.298, 2.065, 21.827], [7.131, 0.312, 21.343], [2.875, 3.727, 17.669], [5.883, 3.814, 22.931], [9.566, 2.078, 18.036], [7.128, 3.814, 21.344], [8.256, 5.533, 19.542], [1.881, 0.315, 21.343], [9.659, 7.312, 21.54], [6.803, 7.278, 19.198], [8.177, 3.64, 17.628], [2.96, 5.559, 19.617], [7.027, 0.347, 19.307], [2.797, 7.442, 17.738], [4.41, 7.315, 21.541], [9.991, 9.06, 23.354], [1.757, 0.275, 19.243], [0.417, 5.503, 19.365], [4.202, 5.582, 17.811], [5.757, 5.569, 19.508], [1.867, 7.276, 15.422], [0.469, 3.553, 14.872], [9.23, 0.067, 11.728], [2.667, 1.589, 12.411], [1.456, 9.995, 15.457], [2.455, 2.135, 14.356], [0.272, 0.237, 17.668], [4.352, 4.074, 14.514], [10.448, 4.746, 12.316], [4.86, 1.741, 16.048], [0.179, 7.244, 17.604], [6.715, 8.178, 15.354], [7.326, 1.866, 15.553], [3.444, 0.35, 15.123], [1.107, 7.314, 12.581], [9.418, 5.556, 15.701], [6.655, 4.967, 12.518]]}, "run_times": ["melt and quench of 2 cells with the learned potential PET-MAD, 64 runs (161 atoms): 2,335 to 5,266 s each on 4 vCPUs (AMD EPYC, Intel Xeon).", "r²SCAN relaxation, 128 runs (161 atoms): 110 to 1,275 s each on 16 vCPUs (AMD EPYC, Intel Xeon).", "HSE06 single point, 4 runs (161 atoms): 382 to 676 s each on 16 vCPUs (AMD EPYC)."]}